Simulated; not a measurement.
{"formula": "InF", "space_group": "P6_3/m", "property": "effective masses", "method": {"name": "r²SCAN+rVV10 without spin–orbit coupling or phonons, as the bare bands' conductivity masses, averaged over each edge's carriers at 300 K", "program": "The DFT code and BoltzTraP2 26.3.1", "known_error": "In our tests against HSE06 with spin–orbit coupling, r²SCAN's mean masses were 8% off for the electrons of 12 semiconductors and 13% off for the holes of nine, which were mostly too light."}, "notes": ["A carrier's mass is the harmonic mean over directions.", "The distance to the next band is the least at one k-point, among the states within 0.1 eV of the edge.", "Coordinates of k are in the reciprocal axes of the conventional cell.", "The remaining notes are on the crystal's structure and ground state.", "The gap of a halide in r²SCAN+rVV10 is typically 25 to 35% too narrow, by our tests."], "caution": "The crystal's structure or ground state is in some doubt; see the notes after the results.", "structure": {"cell": {"a": 9.364, "c": 3.419}, "sites": [["In", "6h", 0.0929, 0.3831, 0.25], ["F", "6h", 0.5569, 0.1262, 0.25]], "relaxed_in": "r²SCAN+rVV10", "starting_structure": "a calculated one from the Alexandria database"}, "values": {"electron_mass_mₑ": 0.34, "electron_masses_by_direction_mₑ": {"in the ab plane": 1.0, "along c": 0.15}, "electron_density_of_states_mass_mₑ": 1.9, "effective_density_of_conduction_states_at_300_K_per_cm3": 6.8e+19, "conduction_bottom_at": "near k = (0.5, 0, 0.45)", "distance_to_the_next_conduction_band_eV": 0.0, "hole_mass_mₑ": 0.46, "hole_masses_by_direction_mₑ": {"in the ab plane": 1.0, "along c": 0.22}, "hole_density_of_states_mass_mₑ": 0.9, "effective_density_of_valence_states_at_300_K_per_cm3": 2.2e+19, "valence_top_at": "near k = (0, 0, 0.35)", "distance_to_the_next_valence_band_eV": 0.93}, "ground_state": {"method": "r²SCAN+rVV10", "program": "dft", "energy_above_hull_meV_per_atom": 125, "magnetic_order": "none"}, "notes_on_the_results": {"notes": ["The interpolation failed our checks on a uniform k-mesh of 300 points, so these masses are from one of 833, with any finer points near the band edges.", "The remaining notes are on the crystal's structure and ground state.", "Another structure of this formula, one built by analogy with a form of TlF, in space group Pbcm, lies 89 meV per atom below the crystal."]}, "run_times": {"this_property": ["r²SCAN+rVV10 single point with band energies, 2 runs (12 atoms, 63 k-points): 10 s (bands at 1 k-point) and 21 s (bands at 35 k-points) on 4 vCPUs (Intel Xeon).", "r²SCAN+rVV10 single point with band energies, 11 runs (12 atoms, 63 k-points): from 5 s (bands at 81 k-points) to 31 s (bands at 730 k-points) on 16 vCPUs, summing to 3.3 min.", "BoltzTraP2, band interpolation and Boltzmann transport (12 atoms, 3 bands, 690 irreducible k-points): 22 s on 4 vCPUs (AMD EPYC).", "BoltzTraP2, band interpolation and Boltzmann transport (12 atoms, 3 bands, 1,968 irreducible k-points): 2.2 min on 32 vCPUs (AMD EPYC).", "Together these used 2.1 vCPU-hours."]}}